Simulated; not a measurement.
{"formula": "SrMn(SO4)2", "space_group": "R-3", "property": "electric field gradients and quadrupole couplings", "method": {"name": "r²SCAN+U (U = 1.7 eV on Mn)", "program": "dft", "known_error": "In our tests on 74 crystals, none a known magnet or with a U, 83 quadrupole couplings lay typically 10% from the measured ones, but small ones can be far off, and in four salts with nearly degenerate d orbitals Fe's Mössbauer splittings were mostly 1.6 to 3 times too large."}, "notes": ["The gradients are for atoms at rest. Vzz is the tensor's principal value of largest size. A coupling is the size of eQVzz/h, for the isotope's tabulated quadrupole moment Q (Stone, IAEA, INDC(NDS)-0833, 2021). A site's number counts its element's sites in the structure's order.", "The gradients are those of the magnetic state, whose order, uneven filling of the orbitals or slight distortion can give a site a gradient or an asymmetry that the structure's symmetry forbids. Where it makes a site's atoms differ, the largest is given. An NQR line leaves out the hyperfine field of that order, which would split it.", "The remaining notes are on the crystal's structure and ground state.", "In our tests on oxides of divalent Mn or Ni, the gap in r²SCAN with a U was mostly too narrow, by up to 1.8 eV.", "r²SCAN+U can choose the wrong magnetic order, or give one to a crystal that really has none."], "caution": "The crystal's structure or ground state is in some doubt; see the notes after the results.", "structure": {"cell": {"a": 4.851, "c": 21.482}, "sites": [["Sr", "3a", 0, 0, 0], ["Mn", "3b", 0, 0, 0.5], ["S", "6c", 0, 0, 0.2498], ["O", "6c", 0, 0, 0.3188], ["O", "18f", 0.0045, 0.2923, 0.7716]], "relaxed_in": "r²SCAN+U (U = 1.7 eV on Mn)", "starting_structure": "a calculated one from the Alexandria database"}, "values": {"sites": {"Sr": {"Vzz_1e21_V_per_m2": 0.55, "asymmetry": 0.0, "isotope": "87Sr", "quadrupole_coupling_size_MHz": 4.05, "highest_NQR_line_MHz": 0.674}, "Mn": {"Vzz_1e21_V_per_m2": -1.19, "asymmetry": 0.0, "Vzz_axis": "along c", "isotope": "55Mn", "quadrupole_coupling_size_MHz": 9.5, "highest_NQR_line_MHz": 2.85}, "S": {"Vzz_1e21_V_per_m2": -0.33, "asymmetry": 0.0, "isotope": "33S", "quadrupole_coupling_size_MHz": 0.551, "highest_NQR_line_MHz": 0.275}, "O1": {"Vzz_1e21_V_per_m2": 12.6, "asymmetry": 0.0, "isotope": "17O", "quadrupole_coupling_size_MHz": 7.81, "highest_NQR_line_MHz": 2.34}, "O2": {"Vzz_1e21_V_per_m2": 13.4, "asymmetry": 0.25, "isotope": "17O", "quadrupole_coupling_size_MHz": 8.27, "highest_NQR_line_MHz": 2.45}}}, "ground_state": {"method": "r²SCAN+U", "program": "dft", "energy_above_hull_meV_per_atom": 23, "magnetic_order": "ferromagnetic", "kind_of_order_is_decided_in_this_method": false}, "notes_on_the_results": {"notes": ["By Löwdin's projections, Mn's d orbitals hold 5.17 electrons, and dxy + dx²−y² − (dxz + dyz)/2 − dz² is −0.01, with z along the axis of Vzz. These counts move charge from anions to cations, so they compare only between sites with like neighbours, and to about 0.03 electron. A positive imbalance makes Vzz more positive, but uneven p orbitals, which aren't counted, often outweigh it.", "The remaining notes are on the crystal's structure and ground state.", "The magnetic order is undecided, since the lowest states are too close to rank with confidence.", "The gap depends on the order: in r²SCAN+U and on the same k-points, another state, with opposed spins and no net moment, has a gap that is 0.19 eV wider."]}, "run_times": {"this_property": ["r²SCAN+U single point with electric field gradients (12 atoms, 256 k-points, spin-polarised): 12 s on 16 vCPUs (AMD EPYC).", "r²SCAN+U single point (12 atoms, 256 k-points, spin-polarised): 14 s on 16 vCPUs (AMD EPYC).", "Together these used 6.9 vCPU-minutes."]}}